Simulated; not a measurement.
{"formula": "Sc5MgAg6", "space_group": "Immm", "property": "orbital make-up of the electronic states", "method": {"name": "r²SCAN, with Löwdin's projections of the states", "program": "our DFT code", "known_error": "In our tests on 61 crystals, our DFT code and VASP agreed within 0.05 eV on a centre and 1 point on a share nine times in ten, but another choice of orbitals often changes a share by 10 to 60% of itself, and typically moves a centre by 0.1 eV, or by 0.3 for an early metal's d and 0.7 for a metal's p."}, "notes": ["Our DFT code projects the states on free atoms' orbitals, made orthogonal by Löwdin's method, and our own script averages over energy, so counts and shares are approximate.", "A shell's centre is the mean energy of the middle 80% of its filled states, over all its element's atoms, and its marks are the means around their 10% and 90% points. Its count includes its share of the bonds, so a formally empty shell has one too.", "Energies are from the Fermi level, and states are counted down to −12 eV, or −17 for Sc 3d. A shell may have gaps between its marks, so its centre is a mean and needn't be a level. Weight in a distant band can pull a mark far out, and the centre too.", "Densities of states are of both spins, and are converged to about 5%, except beside narrow peaks and in dips. Those at the Fermi level are averaged over about 0.1 eV, so beside a steep edge they take in its tail.", "The rest of the states lies in shells that aren't named, such as most elements' outer s, or in no orbital, as between the atoms. Most metals' empty p shells aren't projected on, so their neighbours' counts and shares take in part of that weight.", "The d shell of Sc is wide enough to take in part of the neighbours' states, so its weight in the filled states and at the Fermi level can be too high."], "structure": {"cell": {"a": 4.802, "b": 6.807, "c": 14.423}, "sites": [["Sc", "2a", 0, 0, 0], ["Sc", "4i", 0, 0, 0.3344], ["Sc", "4j", 0.5, 0, 0.1681], ["Mg", "2d", 0.5, 0, 0.5], ["Ag", "4h", 0, 0.2537, 0.5], ["Ag", "8l", 0, 0.2468, 0.1671]], "relaxed_in": "r²SCAN", "starting_structure": "a calculated one from the Alexandria database"}, "values": {"filled_shells": {"Sc 3d": {"electrons_per_atom": 1.9, "centre_eV": -1.76, "lower_mark_eV": -5.5, "upper_mark_eV": -0.2}, "Ag 4d": {"electrons_per_atom": 9.7, "centre_eV": -5.35, "lower_mark_eV": -5.8, "upper_mark_eV": -4.7}}, "states_at_the_fermi_level_per_eV_per_atom": 0.69, "mean_states_per_eV_per_atom_in_ranges_from_the_fermi_level": {"−1.5 to 0 eV": 0.53, "−0.3 to 0 eV": 0.66, "0 to 0.3 eV": 0.69, "0 to 1.5 eV": 0.93}, "shares_at_the_fermi_level_percent": {"Sc 3d": 62, "Ag 4d": 5, "the rest": 33}, "states_at_the_fermi_level_per_eV_per_atom_of_its_element": {"Sc 3d": 1.02, "Ag 4d": 0.064}}, "ground_state": {"method": "r²SCAN", "program": "our DFT code", "energy_above_hull_meV_per_atom": 9, "magnetic_order": "none"}, "notes_on_the_results": {"notes": ["Within 1.5 eV of the Fermi level the density of states, per eV and atom and averaged over about 0.1 eV, is highest (1.55) at +0.60 eV. It stays above half of that from +0.33 to +1.03 eV. Within 1.5 eV of the Fermi level it is lowest (0.28) at −1.40 eV."]}, "run_times": {"this_property": ["Our DFT code, r²SCAN single point with density of states (12 atoms, 8×8×8 k-mesh, 15×15×15 k-mesh for the density of states): 70 s on 16 vCPUs (AMD EPYC)."]}}